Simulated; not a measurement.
{"formula": "Ni6CuB2", "space_group": "Immm", "property": "Bader charges", "method": {"name": "r²SCAN, with Bader's analysis of the density", "program": "our DFT code", "known_error": "In our tests on over 100 crystals, our DFT code's and VASP's mean charges of an element differed by 0.01 e in the median, and by about 0.3 e at most, in perchlorates, where our DFT code's match a calculation with all the electrons."}, "notes": ["Sites are numbered by element in the order of the structure's list, and are given only where an element's atoms differ by 0.05 e or more.", "A Bader charge is not an oxidation state: in a salt it's usually smaller, and in an alloy it also counts how the atoms share the space.", "Our own script averages the atoms' charges, and gives any maximum of the density on a bond between two like atoms of a non-metal or metalloid to those atoms.", "Electrons between the atoms, as in an electride, count as an atom's unless the density has a maximum there."], "values": {"mean_charges_e": {"Ni": 0.07, "Cu": -0.01, "B": -0.22}, "charges_of_unlike_sites_e": {"Ni1": 0.03, "Ni2": 0.08, "Ni3": 0.12, "Cu1": 0.07, "Cu2": -0.08}, "mean_basin_volumes_Å3": {"Ni": 10.1, "Cu": 10.2, "B": 6.9}}, "structure": {"cell": {"a": 6.615, "b": 6.824, "c": 7.503}, "sites": [["Ni", "8l", 0, 0.2104, 0.2431], ["Ni", "8m", 0.3046, 0, 0.3251], ["Ni", "8n", 0.2952, 0.1915, 0], ["Cu", "2a", 0, 0, 0], ["Cu", "2c", 0.5, 0.5, 0], ["B", "4g", 0, 0.3376, 0], ["B", "4j", 0.5, 0, 0.1223]], "relaxed_in": "r²SCAN", "starting_structure": "a calculated one from the Alexandria database"}, "ground_state": {"method": "r²SCAN", "program": "our DFT code", "energy_above_hull_meV_per_atom": 71, "magnetic_order": "none"}, "run_times": {"this_property": ["Our DFT code, r²SCAN single point with Bader charges (18 atoms, 8×8×8 k-mesh): 18 s on 16 vCPUs (AMD EPYC)."]}}